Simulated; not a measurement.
{"formula": "AgCoIO6", "space_group": "C2", "property": "refractive index and optical absorption", "method": {"name": "r²SCAN by independent particles, moved to HSE06's gap, without excitons, local fields, phonons or spin–orbit coupling", "program": "dft", "known_error": "Our tests don't cover a spectrum that fails its checks."}, "notes": ["The remaining notes are on the crystal's structure and ground state.", "r²SCAN can choose the wrong magnetic order, or give one to a crystal that really has none."], "caution": "Some of these results are doubtful; see the notes after them.", "values": {"refractive_index_at_589_nm": null, "onset_of_direct_absorption_at_1_per_μm_eV": null}, "structure": {"cell": {"a": 5.035, "b": 8.551, "c": 4.919, "beta": 95.67}, "sites": [["Ag", "2a", 0, 0, 0], ["Co", "2b", 0, 0.3348, 0.5], ["I", "2b", 0, 0.6667, 0.5], ["O", "4c", 0.1099, 0.5001, 0.2872], ["O", "4c", 0.167, 0.189, 0.2813], ["O", "4c", 0.1712, 0.8163, 0.2853]], "relaxed_in": "r²SCAN", "starting_structure": "a calculated one from the Alexandria database"}, "ground_state": {"method": "r²SCAN", "program": "dft", "energy_above_hull_meV_per_atom": 9, "magnetic_order": "antiferromagnetic"}, "notes_on_the_results": {"notes": ["The unshifted direct gap is under 0.15 eV. The dipoles grow as one over that gap, and a shift doesn't shrink them, so the absorption near the edge can be far too high. So none of the figures in these notes is given as a value.", "Optical spectrum by independent particles, in the DFT code with r²SCAN, without excitons, local fields, phonons or spin–orbit coupling. Every transition is moved up by 1.32 eV, which makes the least direct gap 1.43 eV, as in HSE06. The band gap in HSE06 is 1.40 eV, and without phonons nothing is absorbed between the two.", "The transition across r²SCAN's least direct gap is weak: its Kane energy 2|p|²/m is 0.02 eV, as a mean over polarisations. No transition at that point up to 3.0 eV higher has a mean Kane energy of 1 eV. But absorption is strong just above that gap, from transitions at other k-points, so this one doesn't describe the edge, which is given no Kane energy.", "Averaged over polarisations, absorption reaches 1 per μm (10⁴ cm⁻¹) at 1.43 eV, which is 0.03 eV above the band gap of 1.40 eV, and 10 per μm at 1.48 eV. At 589 nm (2.10 eV) it is 51 per μm.", "The polarisations' onsets lie close together: their spread, from where one reaches 1 per μm to where all do, is 0.07 eV.", "Up to 8 eV, the mean ε₂, smoothed by 0.1 eV, has peaks of 21 at 1.7 eV, 6.4 at 4.7 eV and 4.1 at 6.3 eV.", "With the ions held, the mean permittivity is 9.89 in the static limit, for a long-wave index of 3.14 and a birefringence of 0.803. At 589 nm the mean refractive index is 2.41 (2.18 at 20° from c, 2.91 along b and 2.17 at 14° from a), with a birefringence of 0.743. That photon's energy lies above the direct gap, so the index there is the real part of a complex one, and can change fast with the wavelength. The mean index doesn't rise from 656 nm to 486, where it is 3.02 and 0.91, so it has no Abbe number.", "Sunlight (AM1.5G) offers 32.8 mA/cm² above the band gap of 1.40 eV, of which a film 500 nm thick on a mirror, with no reflection at its front, absorbs 31.6. With only the radiative loss of a perfect absorber with that gap, the film's efficiency would be 32.1%.", "The shift exceeds the gap that it corrects, so the strength of the absorption near the edge is uncertain. In a magnet one shift for all transitions is crude, and those within an ion's own shell, which colour many such crystals, are missing. If p, d or f levels of I form a band edge, spin–orbit coupling mixes them, which can brighten a weak or forbidden transition, though not one that parity forbids.", "The remaining notes are on the crystal's structure and ground state.", "The crystal's relaxation began in space group P312 with 9 atoms in the primitive cell, and didn't keep that symmetry.", "The ground state's band edges weren't searched for again with spin–orbit coupling, so its gap with that may be too wide.", "Without a U, the gap in r²SCAN of a compound with moments on an open d shell can be several times too narrow."]}, "run_times": {"this_property": ["HSE06 single point with band energies (36 atoms, 20 k-points, bands at 10 k-points, spin-polarised): 3.5 min on 32 vCPUs (Intel Xeon).", "r²SCAN single point with independent-particle optics, 2 runs (36 atoms, 360 k-points, spin-polarised): 12 min (1 k-point for the optics, 61 empty bands) and 80 min (116 empty bands, k·p interpolation between the k-points) on 16 vCPUs (AMD EPYC).", "Together these used 26 vCPU-hours."]}}